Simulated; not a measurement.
{"formula": "CaSn5Br12", "space_group": "C2/m", "property": "electric field gradients and quadrupole couplings", "method": {"name": "r²SCAN+rVV10", "program": "dft", "known_error": "In our tests on 74 crystals, 83 quadrupole couplings of various elements lay typically 10% from the measured ones, and within 25% four times in five, though small ones can be far off."}, "notes": ["The gradients are for atoms at rest. Vzz is the tensor's principal value of largest size. A coupling is the size of eQVzz/h, for the isotope's tabulated quadrupole moment Q (Stone, IAEA, INDC(NDS)-0833, 2021). A site's number counts its element's sites in the structure's order.", "Spin–orbit coupling is left out, which can move the gradients at and beside Sn. In our tests it moved some heavy elements' by next to nothing, and Bi's in Bi₂Se₃ by over half.", "The remaining notes are on the crystal's structure and ground state.", "The gap of a halide in r²SCAN+rVV10 is typically 25 to 35% too narrow, by our tests."], "structure": {"cell": {"a": 7.455, "b": 12.914, "c": 12.784, "beta": 101.21}, "sites": [["Ca", "2a", 0, 0, 0], ["Sn", "2d", 0, 0.5, 0.5], ["Sn", "4g", 0, 0.3333, 0], ["Sn", "4h", 0, 0.1671, 0.5], ["Br", "4i", 0.122, 0, 0.3678], ["Br", "4i", 0.281, 0, 0.8721], ["Br", "8j", 0.2044, 0.1617, 0.128], ["Br", "8j", 0.1224, 0.3336, 0.3664]], "relaxed_in": "r²SCAN+rVV10", "starting_structure": "a calculated one from the Alexandria database"}, "values": {"sites": {"Ca": {"Vzz_1e21_V_per_m2": 0.61, "asymmetry": 0.01, "isotope": "43Ca", "quadrupole_coupling_size_MHz": 0.599, "highest_NQR_line_MHz": 0.128}, "Sn1": {"Vzz_1e21_V_per_m2": 1.92, "asymmetry": 0.09}, "Sn2": {"Vzz_1e21_V_per_m2": 2.45, "asymmetry": 0.0}, "Sn3": {"Vzz_1e21_V_per_m2": 1.92, "asymmetry": 0.04}, "Br1": {"Vzz_1e21_V_per_m2": -1.14, "asymmetry": 0.22, "Vzz_axis": "at 56° to its shortest bond (to Sn)", "isotope": "79Br", "quadrupole_coupling_size_MHz": 8.53, "highest_NQR_line_MHz": 4.3}, "Br2": {"Vzz_1e21_V_per_m2": -7.92, "asymmetry": 0.07, "Vzz_axis": "at 17° to its shortest bond (to Ca)", "isotope": "79Br", "quadrupole_coupling_size_MHz": 59.1, "highest_NQR_line_MHz": 29.6}, "Br3": {"Vzz_1e21_V_per_m2": -7.89, "asymmetry": 0.06, "Vzz_axis": "at 17° to its shortest bond (to Ca)", "isotope": "79Br", "quadrupole_coupling_size_MHz": 58.9, "highest_NQR_line_MHz": 29.5}, "Br4": {"Vzz_1e21_V_per_m2": -0.67, "asymmetry": 0.37, "Vzz_axis": "at 56° to its shortest bond (to Sn)", "isotope": "79Br", "quadrupole_coupling_size_MHz": 4.98, "highest_NQR_line_MHz": 2.55}}}, "ground_state": {"method": "r²SCAN+rVV10", "program": "dft", "energy_above_hull_meV_per_atom": 42, "magnetic_order": "none"}, "notes_on_the_results": {"notes": ["By Löwdin's projections, Br1's p orbital along the axis of Vzz holds 1.80 electrons, and the two across it 1.77 each on average; Br2's p orbital along the axis of Vzz holds 1.86 electrons, and the two across it 1.76 each on average; Br3's p orbital along the axis of Vzz holds 1.86 electrons, and the two across it 1.76 each on average. These counts move charge from anions to cations, so they compare only between sites with like neighbours, and to about 0.03 electron. In our tests an imbalance of under 0.2 electron followed the gradient poorly."]}, "run_times": {"this_property": ["r²SCAN+rVV10 single point with electric field gradients (18 atoms, 75 k-points): 14 s on 16 vCPUs (Intel Xeon).", "r²SCAN+rVV10 single point (18 atoms, 75 k-points): 23 s on 16 vCPUs (Intel Xeon).", "Together these used 9.9 vCPU-minutes."]}}